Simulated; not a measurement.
{"formula": "MgZr3PdPt2In2", "space_group": "Amm2", "property": "surface energy and work function", "of": {"face": "(1 3 1)", "terminations": ["Pd0.5In (out of PdIn), with Zr at 0.45 Å beneath it as cut", "0.5 Pd (out of PdIn), with 2 Pt at 1.27 Å beneath it as cut"]}, "method": {"name": "r²SCAN on a slab", "program": "dft", "known_error": "In our r²SCAN tests, work functions were 0.2 eV too low on average and up to 0.7 (37 faces of 16 crystals), and five elements' mean surface energies within 21% of measurement; compounds' are untested."}, "notes": ["The surface stress is rough: in our test on one face of a metal, it went from 0.8 to 1.9 N/m with the mesh and the thickness.", "The cut shares one plane's atoms unevenly between the two sides, and a face that ends in a whole plane can have very different values.", "The slab's two sides differ, so its energy and stress are their means, and any pair of numbers is in the order of the terminations.", "The slab is bare and stoichiometric. A learned potential (PET-OMat) chose its cut and starting positions, from which r²SCAN relaxed it, with its middle held. A reconstruction may have been missed, and no other thickness was tried.", "The values leave out spin–orbit coupling."], "caution": "Some of these results are doubtful; see the notes after them.", "values": {"mean_surface_energy_J_per_m2": 1.49, "work_function_eV": [4.21, 4.03], "mean_tensile_surface_stress_averaged_over_directions_N_per_m": 1.5, "outer_atoms_move_out_from_slab_middle_A": [{"Pd": -0.1, "In": {"least": -0.03, "greatest": 0.16}}, {"Pd": -0.12}]}, "structure": {"cell": {"a": 3.575, "b": 13.133, "c": 7.392}, "sites": [["Mg", "2a", 0, 0, 0], ["Zr", "2b", 0.5, 0, 0.3338], ["Zr", "4e", 0.5, 0.1997, 0.9545], ["Pd", "2b", 0.5, 0, 0.7464], ["Pt", "4d", 0, 0.1629, 0.2378], ["In", "4d", 0, 0.1329, 0.6154]], "relaxed_in": "r²SCAN", "starting_structure": "a calculated one from the Open Quantum Materials Database", "slab": {"atoms": 72, "thickness_A": 10.4, "surface_cell": {"a": 8.34, "b": 16.42, "gamma": 77.7}}}, "ground_state": {"method": "r²SCAN", "program": "dft", "energy_above_hull_meV_per_atom": 21, "magnetic_order": "none"}, "notes_on_the_results": {"notes": ["Relaxing moves Pd atoms by up to 1.2 Å, so the values are of a face that has rearranged, and may no longer end as it was cut.", "The cut breaks 9.0 Zr–In (3.07 to 3.25 Å), 9.0 Zr–Pt (2.79 to 3.00 Å), 4.5 Mg–Zr (3.05 to 3.19 Å), 4.5 Pd–In (2.68 Å), 4.5 Zr–Zr (3.57 Å), 2.2 Zr–Pd (3.04 to 3.05 Å), 1.5 Mg–Pd (2.59 Å), 1.5 Mg–Pt (2.77 Å) and 1.5 Pt–In (2.83 Å) bonds per nm², for the two new faces together.", "Another cut of this face gives 1.45 J/m², as the mean of its two sides."]}, "run_times": {"this_property": ["The learned potential PET-OMat, first guess at the structure, which DFT may not use (9 atoms): 7 s on 4 vCPUs (AMD EPYC).", "The learned potential PET-OMat, screening and relaxations of candidate slabs, 3 runs (at most 112 atoms): from 37 s (1 face) to 4.5 min (12 faces) on 16 vCPUs (AMD EPYC), summing to 5.9 min.", "r²SCAN relaxation in a fixed cell, 5 runs (cell with vacuum): from 16 s (18 atoms, 55 k-points, 5 steps) to 8.6 min (72 atoms, 15 k-points, 6 steps) on 16 vCPUs, summing to 14 min.", "r²SCAN single point, 10 runs: from 21 s (9 atoms, 1,280 k-points) to 2.5 min (72 atoms, 28 k-points, cell with vacuum) on 16 vCPUs, summing to 14 min.", "Together these used 9.1 vCPU-hours.", "These runs were for 5 cuts of its faces together."]}}